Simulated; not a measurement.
{"material": "I", "space_group": "Immm (71)", "method": "Plane-wave PAW DFT in our DFT code, on a perfect, fully ordered crystal, which may really be disordered, or stable only at another pressure or temperature. The main method, r²SCAN, relaxed it at 0 K within its space group, and searched its primitive cell for a lower electronic or magnetic state. Its Fermi surface is in r²SCAN, PBEsol, LAK (the meta-GGA of Lebeda, Aschebrock and Kümmel), HSE06 and r²SCAN with spin–orbit coupling, all from that structure and any moments, with no further search. Spin–orbit coupling is left out unless it's named. The interpolated bands were cut into sheets at a row of energies, for a thermal mean at 295 K, and Chambers's formula was summed over the electrons' semiclassical orbits on them, without magnetic breakdown. Except in any section on phonons, the scattering isn't calculated. Every state is assumed to have either the same mean free path λ or the same relaxation time, whose size then cancels from the weak-field Hall coefficient. The Hall tensors for assumed scattering in r²SCAN, PBEsol, LAK, HSE06 and r²SCAN with spin–orbit coupling, at 295 and 0 K, and any bands' parts of them, come instead from further runs, in which our own code summed the weak-field limit of Chambers's formula over the sheets' triangles, with no orbits. Those sheets were cut at the usual accuracy.", "definitions": "The Hall tensor R is that of E = (R B) × J, and is negative for electrons. Its mean is a third of its trace. The Hall density is 1/|eR|, from that mean, and counts the carriers only for a single round pocket. ρλ is the resistivity times an equal path, and its mean is that of the mean conductivity. The Hall mobility is the size of the mean R over the mean resistivity, so in an anisotropic metal it mixes directions. It's left out where the anisotropy is extreme, or puts it above the mobility for every choice of axes. The ballistic conductance is per area of the named plane. x lies along a, y in the plane of a and b, and z at right angles to both.", "tests": "Our tests, as shares of a Hall tensor's largest component (or of 0.5e-10 m³/C, if that is more), for assumed scattering: in the main method, finer meshes and sheets moved about 4,000 metals' tensors at 0 K by a median 0.3%, about one in 100 by over 10%, and the worst by 56%. Our own sum over the triangles stands in for the orbits where the usual sheets failed, where ρλ differs over tenfold between directions, or where the tensors at 0 and 295 K lie very far apart. In PBEsol, VASP with BoltzTraP2 repeated 131 cells of up to 8 atoms within a median 2.5% for equal paths and 5% for equal times, though a tenth were over about 20% off, and the worst 73%. The finer settings moved the mean transverse magnetoresistance at 100 T nm by a median 0.3% of itself and up to 20%, where it's over 0.001%. HSE06's k-mesh is twice as coarse as the others', and neither it nor the phonons' meshes were tested.", "lab_check": "Our Hall coefficients missed their lab check, which was fixed beforehand for equal paths. In 16 nonmagnetic elements at room temperature, the main method's differed from the measured ones by a median 59%, and had the wrong sign in 5 of the 14 that aren't near zero. For equal times they differed by 41%, with one of those signs wrong and another value near zero, and with the phonons' own scattering by 24% (in 15), with none wrong. Most of the measurements were taken at second hand, and one doubtful one was left out.", "series": ["Elemental metals: Hall coefficients"], "doubts": ["Dispersion may matter to its structure, and was left out, so any weakly bound layers or chains may lie too far apart.", "Some of these results are doubtful; see the notes after them."], "with_the_phonons'_scattering": {"method": "The linearised Boltzmann equation was solved at 295 K, at each functional's own 0 K lattice and without spin–orbit coupling, with harmonic phonons and their couplings from density-functional perturbation theory. It leaves out thermal expansion, anharmonicity, defects and all other scattering. The mean free path is ρλ over the resistivity, averaged over three axes.", "no_result": {"r²SCAN": "Its harmonic phonons have imaginary modes, of up to 17i meV, beside which the scattering has no converged value.", "PBEsol": "Its harmonic phonons have imaginary modes, of up to 11i meV, beside which the scattering has no converged value.", "RPBE": "Its harmonic phonons have imaginary modes, of up to 15i meV, beside which the scattering has no converged value."}}, "Hall_coefficient_at_295_K_for_assumed_scattering_1e-10_m3_C": {"r²SCAN": {"equal_mean_free_paths": {"field along a": 12.7, "field along b": 0.042, "field along c": 2.36, "mean": 5.03}, "equal_relaxation_times": {"field along a": 6.36, "field along b": -0.421, "field along c": 0.759, "mean": 2.23}}, "PBEsol": {"equal_mean_free_paths": {"field along a": 13.6, "field along b": 5.6, "field along c": 2.35, "mean": 7.2}, "equal_relaxation_times": {"field along a": 4.44, "field along b": -0.45, "field along c": 0.729, "mean": 1.57}}, "LAK": {"equal_mean_free_paths": {"field along a": 13.1, "field along b": -0.303, "field along c": 2.42, "mean": 5.07}, "equal_relaxation_times": {"field along a": 7.25, "field along b": -0.397, "field along c": 0.765, "mean": 2.54}}, "HSE06": {"equal_mean_free_paths": {"field along a": 13.5, "field along b": -0.317, "field along c": 2.48, "mean": 5.21}, "equal_relaxation_times": {"field along a": 8.38, "field along b": -0.386, "field along c": 0.848, "mean": 2.95}}, "r²SCAN with spin–orbit coupling": {"equal_mean_free_paths": {"field along a": 10.4, "field along b": 0.115, "field along c": 2.43, "mean": 4.31}, "equal_relaxation_times": {"field along a": 3.59, "field along b": -1.34, "field along c": 0.738, "mean": 0.998}}}, "its_mean_for_equal_paths": {"sign": "All 5 methods with a value have it positive, though they share that assumption.", "range_across_methods_1e-10_m3_C": 2.89, "as_percent_of_their_mean_size": 54.0}, "from_that_mean": {"r²SCAN": {"sign": "as of holes", "Hall_density_1e22_per_cm3": 1.24, "Hall_density_per_atom": 0.539}, "PBEsol": {"sign": "as of holes", "Hall_density_1e22_per_cm3": 0.867, "Hall_density_per_atom": 0.376}, "LAK": {"sign": "as of holes", "Hall_density_1e22_per_cm3": 1.23, "Hall_density_per_atom": 0.534}, "HSE06": {"sign": "as of holes", "Hall_density_1e22_per_cm3": 1.2, "Hall_density_per_atom": 0.52}, "r²SCAN with spin–orbit coupling": {"sign": "as of holes", "Hall_density_1e22_per_cm3": 1.45, "Hall_density_per_atom": 0.629}}, "by_band_in_r²SCAN_for_equal_paths": {"about": "The bands near the Fermi level, upwards in energy, but for those with next to no part. Two that a screw axis sticks together on a face of the zone count as one.", "bands": [{"percent_of_the_conductivity": 100.0, "part_of_the_mean_Hall_coefficient_1e-10_m3_C": 5.02}]}, "magnetoresistance": {"about": "The rise of the resistivity in a field, in % and to no finer than 0.001, for equal paths. It depends only on the field times the path. A mean is over fields and currents along x, y and z. These values have no lab check.", "transverse_mean": {"r²SCAN": {"100 T nm": 0.12, "1000 T nm": 8.9}, "PBEsol": {"100 T nm": 0.28, "1000 T nm": 12.0}, "LAK": {"100 T nm": 0.11, "1000 T nm": 8.7}, "HSE06": {"100 T nm": 0.1, "1000 T nm": 8.7}, "r²SCAN with spin–orbit coupling": {"100 T nm": 0.11, "1000 T nm": 8.8}}, "longitudinal_mean": {"r²SCAN": {"100 T nm": 0.11, "1000 T nm": 6.5}, "PBEsol": {"100 T nm": 0.33, "1000 T nm": 8.5}, "LAK": {"100 T nm": 0.096, "1000 T nm": 6.5}, "HSE06": {"100 T nm": 0.093, "1000 T nm": 6.6}, "r²SCAN with spin–orbit coupling": {"100 T nm": 0.093, "1000 T nm": 6.1}}, "in_r²SCAN_at_100_T_nm": {"field along x": {"current along x": 0.001, "current along y": 0.002, "current along z": 0.18}, "field along y": {"current along x": 0.001, "current along y": 0.001, "current along z": 0.27}, "field along z": {"current along x": 0.008, "current along y": 0.24, "current along z": 0.33}}}, "Fermi_surface": {"r²SCAN": {"rho_lambda_1e-16_ohm_m2": {"along a": 7.65, "along b": 20.2, "along c": 2760.0, "mean": 16.6}, "mean_speed_1e5_m_s": 13.5, "ballistic_conductance_1e15_S_m2": {"(001)": 0.0268, "(100)": 0.722, "(010)": 0.311, "(110)": 0.635, "(101)": 0.674, "(011)": 0.279, "(111)": 0.608}}, "PBEsol": {"rho_lambda_1e-16_ohm_m2": {"along a": 7.56, "along b": 19.2, "along c": 1980.0, "mean": 16.2}, "mean_speed_1e5_m_s": 12.6, "ballistic_conductance_1e15_S_m2": {"(001)": 0.0299, "(100)": 0.734, "(010)": 0.328, "(110)": 0.647, "(101)": 0.685, "(011)": 0.294, "(111)": 0.619}}, "LAK": {"rho_lambda_1e-16_ohm_m2": {"along a": 7.69, "along b": 20.7, "along c": 2770.0, "mean": 16.8}, "mean_speed_1e5_m_s": 13.8, "ballistic_conductance_1e15_S_m2": {"(001)": 0.0268, "(100)": 0.717, "(010)": 0.304, "(110)": 0.63, "(101)": 0.67, "(011)": 0.273, "(111)": 0.603}}, "HSE06": {"rho_lambda_1e-16_ohm_m2": {"along a": 7.71, "along b": 21.2, "along c": 3330.0, "mean": 16.9}, "mean_speed_1e5_m_s": 14.9, "ballistic_conductance_1e15_S_m2": {"(001)": 0.0245, "(100)": 0.714, "(010)": 0.298, "(110)": 0.627, "(101)": 0.666, "(011)": 0.267, "(111)": 0.6}}, "r²SCAN with spin–orbit coupling": {"rho_lambda_1e-16_ohm_m2": {"along a": 7.51, "along b": 21.5, "along c": 1010.0, "mean": 16.6}, "mean_speed_1e5_m_s": 12.2, "ballistic_conductance_1e15_S_m2": {"(001)": 0.0468, "(100)": 0.738, "(010)": 0.3, "(110)": 0.632, "(101)": 0.689, "(011)": 0.27, "(111)": 0.605}}}, "at_0_K": {"Hall_coefficient_1e-10_m3_C": {"r²SCAN": {"equal_mean_free_paths": {"field along a": 12.6, "field along b": -0.295, "field along c": 2.35, "mean": 4.88}, "equal_relaxation_times": {"field along a": 6.51, "field along b": -0.421, "field along c": 0.759, "mean": 2.28}}}, "largest_change_of_a_component_with_finer_meshes_and_sheets_in_r²SCAN": {"equal_mean_free_paths": {"1e-10_m3_C": 0.079, "percent_of_the_largest_component": 0.6}, "equal_relaxation_times": {"1e-10_m3_C": 0.12, "percent_of_the_largest_component": 1.8}}}, "copper_calculated_likewise": {"Hall_coefficient_at_295_K_1e-10_m3_C": {"with_the_phonons'_scattering": {"r²SCAN": -0.399, "PBEsol": -0.389, "RPBE": -0.477}, "equal_mean_free_paths": {"r²SCAN": -0.357, "PBEsol": -0.358, "LAK": -0.35, "HSE06": -0.375}, "equal_relaxation_times": {"r²SCAN": -0.452, "PBEsol": -0.453, "LAK": -0.444, "HSE06": -0.472}}, "transverse_magnetoresistance_at_100_T_nm_percent": {"r²SCAN": 0.027, "PBEsol": 0.027, "LAK": 0.027, "HSE06": 0.028}}, "structure_in_r²SCAN": {"conventional_cell": {"lengths_A": [2.9542, 3.8181, 7.6972], "angles_deg": [90.0, 90.0, 90.0]}, "primitive_vectors_A": [[-1.4771, 1.909, 3.8486], [1.4771, -1.909, 3.8486], [1.4771, 1.909, -3.8486]], "fractional_sites": [["I", 0.0, 0.0, 0.0]]}, "notes_on_the_results": {"doubts": ["Its lattice has imaginary harmonic phonons at 295 K in r²SCAN, PBEsol and RPBE, of up to 17i meV. Whether the real crystal keeps this structure wasn't calculated. In r²SCAN, PBEsol and RPBE the program warned that its phonons hadn't converged with their meshes.", "In r²SCAN its ρλ differs 360-fold between directions, so a polycrystal's Hall coefficient can lie far from this mean.", "In r²SCAN, PBEsol, LAK, HSE06 and r²SCAN with spin–orbit coupling it conducts so poorly in some direction that the Hall components with the current or the Hall voltage along it, and so their mean, may be numerically unsure."]}, "run_times": ["r²SCAN relaxation of the crystal, with a search for lower electronic states, in our DFT code (1 atoms): 1,042 s on 16 vCPUs (Intel Xeon).", "r²SCAN Fermi sheets at 295 K, with their orbits in a magnetic field, in our DFT code (1 atoms): 107 s on 16 vCPUs (Intel Xeon).", "r²SCAN Fermi sheets at 0 K, with their orbits in a magnetic field, in our DFT code, 2 runs (1 atoms): 8 to 26 s each on 16 vCPUs (AMD EPYC).", "PBEsol Fermi sheets at 295 K, with their orbits in a magnetic field, in our DFT code (1 atoms): 34 s on 16 vCPUs (AMD EPYC).", "LAK Fermi sheets at 295 K, with their orbits in a magnetic field, in our DFT code (1 atoms): 16 s on 16 vCPUs (AMD EPYC).", "HSE06 Fermi sheets at 295 K, with their orbits in a magnetic field, in our DFT code (1 atoms): 16 s on 16 vCPUs (AMD EPYC).", "r²SCAN with spin–orbit coupling Fermi sheets at 295 K, with their orbits in a magnetic field, in our DFT code (1 atoms): 30 s on 16 vCPUs (AMD EPYC).", "r²SCAN phonons and their Hall coefficient, in our DFT code (1 atoms): 6,783 s on 32 vCPUs (Intel Xeon).", "PBEsol relaxation of the crystal, with a search for lower electronic states, in our DFT code (1 atoms): 159 s on 32 vCPUs (AMD EPYC).", "PBEsol phonons and their Hall coefficient, in our DFT code (1 atoms): 3,087 s on 32 vCPUs (Intel Xeon).", "RPBE relaxation of the crystal, with a search for lower electronic states, in our DFT code (1 atoms): 653 s on 32 vCPUs (Intel Xeon).", "RPBE phonons and their Hall coefficient, in our DFT code (1 atoms): 660 s on 32 vCPUs (AMD EPYC).", "r²SCAN Fermi sheets at 295 K, for the sum over their triangles, in our DFT code (1 atoms): 53 s on 16 vCPUs (Intel Xeon Platinum 8488C).", "PBEsol Fermi sheets at 295 K, for the sum over their triangles, in our DFT code (1 atoms): 54 s on 16 vCPUs (Intel Xeon).", "LAK Fermi sheets at 295 K, for the sum over their triangles, in our DFT code (1 atoms): 76 s on 16 vCPUs (AMD EPYC).", "HSE06 Fermi sheets at 295 K, for the sum over their triangles, in our DFT code (1 atoms): 49 s on 16 vCPUs (AMD EPYC).", "r²SCAN with spin–orbit coupling Fermi sheets at 295 K, for the sum over their triangles, in our DFT code (1 atoms): 64 s on 16 vCPUs (AMD EPYC).", "r²SCAN Fermi sheets at 0 K, for the sum over their triangles, in our DFT code (1 atoms): 21 s on 16 vCPUs (AMD EPYC)."]}